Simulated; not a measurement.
{"title": "A matched pair for the selective deposition of Ru: Ru(EtCp)₂, with AcOH as the inhibitor, on TaN(100) and on SiOCH", "precursor": "Ru(EtCp)₂ [bis(ethylcyclopentadienyl)ruthenium]", "inhibitor": "AcOH [acetic acid]", "co-reactant": "H₂ [hydrogen]", "series": ["Selective deposition: Ru(EtCp)₂ [bis(ethylcyclopentadienyl)ruthenium], after AcOH [acetic acid], on two surfaces. The first is each member in turn, and the second is methylated amorphous SiO₂ (a model of SiOCH), with 2.8 Si–CH₃ and 1.4 OH per nm²", "Selective deposition: Ru(EtCp)₂ [bis(ethylcyclopentadienyl)ruthenium], after each inhibitor, on two surfaces. The first is bare cubic TaN(100), distorted, and the second is methylated amorphous SiO₂ (a model of SiOCH), with 2.8 Si–CH₃ and 1.4 OH per nm²"], "method": "Plane-wave PAW DFT, on periodic slabs. Learned potentials quenched any glass and proposed the poses and paths, and r²SCAN+rVV10 refined the lowest, so it gives the structures, bond lengths and charges. The other functionals' energies are single points on those structures, with hybrids only where the slab has a gap. A lower pose or path may exist, and only a few sorts of first reaction were searched. On a layer those were up to three sorts at what is left of the surface, and one attack on the inhibitor.", "known_errors": "Such calculations failed our test of whether they predict a measured selectivity. A kinetic rule, which we fixed beforehand, turned their energies into a call of growth on one surface, on the other, or with no selectivity. It was right for 22 of 50 published cases (44%), where always saying “no selectivity” is right for 25. Of the 25 selective cases it got 6 and had 3 backwards, and it called 9 of the other 25 selective. Where all the functionals agreed it was right for 19 of 38. On 24 further cases it got 11, as does that same guess. This tests the slabs, the energies and that rule together, and says nothing of any one energy's accuracy. The simpler comparisons of rates that are given here weren't tested themselves, and neither they nor the methods' agreement should be read as a forecast of whether or where a film grows. Each surface is one small, ideal patch, which is taken to stay as it is. A rate is that of the most reactive site that was found, however scarce, so a face with few such sites can seem as reactive as one with many. Steps, grain boundaries, dirt, later reactions, the precursor's decomposition in the gas and the growth of nuclei are left out, so a ratio of first steps' rates isn't a film's selectivity. This method's transition states missed our check against measurements: r²SCAN+rVV10 put 18 of 19, mostly of small molecules on silicon and metals, lower against the gas than experiments do, and was off by 0.38 eV on average (76% of their mean size, or 3.7 decades in a rate at 250 °C), and rev-vdW-DF2 by 0.30 eV (59%). A second check judged r²SCAN+rVV10's mean errors by pass marks that we fixed beforehand. Its measurements are mostly of small molecules, and its desorptions mostly of weakly bound ones, near 200 K. The 55 free-energy barriers to desorption from metals were 22% off, mostly too high, which passes, but is no better than guessing one value for all (rev-vdW-DF2 was 30% off, mostly too low, and misses). Without Au and Ag r²SCAN+rVV10's error is 32%, which would miss. The 31 on bare oxides and graphite were 18% off, which passes (rev-vdW-DF2 was 29% off, and misses). The 20 prefactors of desorption were 1.5 decades off, mostly too high, which only just passes, but is no better than guessing one value for all. The 16 free-energy barriers to a first reaction on metals were 26% off, mostly too low, which misses (rev-vdW-DF2 was 26% off, mostly too low, and misses). The 14 free-energy barriers to a layer's decomposition on metals were 51% off, mostly too high, which misses, and is no better than guessing one value for all (rev-vdW-DF2 was 50% off, and misses). The worst was four times too high, in a perfect layer that left its fragments no free site, and 3 more layers gave no value. The 10 chances that a precursor reacts at a collision were 4.2 decades off, too high in 8, which misses, and is no better than guessing one value for all (rev-vdW-DF2 was 4.0 decades off, too high in 8, and misses). About half of those references are our estimates from the dose that saturates a face, whereas the calculation is for its best site. The 12 chances that H₂ or CH₄ reacts at a collision with a metal were 1.6 decades off, too high in 12, which passes (rev-vdW-DF2 was 1.0 decades off, too high in 10, and passes). The 43 full layers' densities were 27% off, which misses. On metals the outcome was right for 42 of 43 molecules that react on heating, and 18 of 27 that leave whole, which misses. Another 5 of its slowest cases hadn't ended. No rate was checked for a precursor of Mo, Ru or Hf, on a native oxide, or for any precursor on a layer. The TaN(100) slab isn't in its lowest form. The values here count from the slab as it was prepared, unless they say otherwise. We didn't test whether a state has taken a lower form. Our TaN(100) has only three planes, which may be too few. The SiOCH slab may not be in its lowest form. ", "definitions": "Energies are electronic ones, in eV, with no zero-point term. A binding energy, a top and a reaction energy count from the surface and the molecule apart, and are negative where they lie lower. A reaction's top is its highest saddle, or what stands in for one, and its products may lie higher still. Its barrier is that top above the whole molecule's bound state, as it's given. No barrier was searched between that state and the gas or a path's start, so the desorption barrier is taken as the binding's size. A reaction's values are those of the site where its path was followed, and its product may lie lower at another. A table of the fastest reaction's rates takes each method's own fastest at each temperature. But on a layer each reaction's way in from the gas was followed too, and gives the top where it's the harder step. A layer's loss counts from the intact layer, with any co-reactant apart. It's that of one of the better-held molecules, so a weaker one may go sooner, and the last ones later. A method that has no value for it is given r²SCAN+rVV10's in the fates. Those and the uptakes are a freshly dosed layer's, before any co-reactant. A star marks what is bound to the surface, and ·H a molecule or ligand that has taken up a hydrogen.", "rates": {"about": "Rates are by transition-state theory, from each named method's energies on r²SCAN+rVV10's structures, with a value for each temperature. The spread is the range of the methods' logarithms. rev-vdW-DF2 and optB88-vdW are close kin, so their agreement shows little. Gases are ideal, with their translation, rigid rotation, symmetry number and spin. Calculated vibrations are r²SCAN+rVV10's harmonic ones, of the whole molecule and of the surface's light atoms that it engages. A small imaginary one counts as real, and any under 50 cm⁻¹ is raised to that. Estimated vibrations come from a rule of ours, which turns a gas's rigid motions into soft vibrations and is fitted to calculated ones, so their prefactors are only typical ones. On 919 calculated states, most of them outside that fit, it misses the free energy's thermal part by 12% on average (about 13-fold in a rate at 280 °C), and by far more with bulky ligands, so it's shifted to match a like calculated state where there is one. For a bulky precursor that is bonded or reacting on an insulator's layer, that shift instead comes from fits of ours to how tightly its structure is held, made on about 4,000 calculated states. With each face left out in turn, they miss those states' thermal part by 5% on average (about threefold in a rate at 250 °C). They're less sure in the most crowded states, and at a top that is no saddle. On a conductor's layer the same fits are used, and are less sure, since they were made on insulators. They're corrected there by half of their mean miss on the clean face, for that precursor or else for others. Every site is taken to cover 0.2 nm², to match the calculated one, to ignore its neighbours and to trap each molecule that strikes it while it's empty. Desorption follows from that by detailed balance. “At once” marks a constant over kT/h, about 10¹³ s⁻¹, where this theory fails and no spread is given. A reaction's rate is how fast an unreacted site is converted for good, if that were its only reaction. A product can fall back until its by-product leaves, or until a further step uses it up, which is assumed to take a second. Only the time that a site spends unreacted is counted, so a rate can exceed that step's. A layer's group that leaves as a molecule counts as lost only once it's in the gas. An H atom that splits off an arriving molecule on a metal is assumed not to return. The rate includes the wait for a molecule, so it can't exceed the collisions, and methods that all reach that limit may still differ on the barrier. Tunnelling, other conformers and a weakly bound molecule's free gliding are left out, so the spread isn't the whole error. These are single steps on an ideal face, and not rates of growth.", "celsius": [150, 250, 350], "pressures_Pa": {"precursor": 10, "inhibitor": 100, "co-reactant": 100}}, "surfaces": {"TaN(100)": {"is": "bare cubic TaN(100), distorted", "note": "Real cubic TaN has vacancies. This perfect, thin slab distorts, which lifts one top N in four and lowers the energy by about 0.17 eV for each top Ta. That pattern is this cell's, not a measured one, and an adsorbate can change it.", "work_function_eV": {"r²SCAN+rVV10": 3.34}}, "SiOCH": {"is": "methylated amorphous SiO₂ (a model of SiOCH), with 2.8 Si–CH₃ and 1.4 OH per nm²", "note": "This is one patch of 1.5 nm² of one glass, whose sites differ from each other and from other patches'. It has strained small rings, and hollows about 5 Å deep. Its methyls are all on top, where a real low-k film also has them inside, and often pores.", "slab's_band_edges_from_the_vacuum_eV": {"r²SCAN+rVV10": {"highest_filled": -7.73, "lowest_empty": -1.43}, "HSE06-D3(BJ)": {"highest_filled": -8.57, "lowest_empty": -1.24}}}}, "precursor_on_the_clean_surfaces": {"TaN(100)": {"cell": "1.54 nm², 96 atoms before the gas, 3×3 k-points and 510 eV", "doubts": ["Some of these results are doubtful; see the notes after them."], "whole_molecule": {"held_by": "no bond or hydrogen bond, going by distances", "shortest_distances_Å": {"its H to the face's Ta": 2.38}, "bader_charge_of_the_bound_molecule_e": -0.04, "binding_energy_eV": {"r²SCAN+rVV10": -1.19, "rev-vdW-DF2": -0.9, "optB88-vdW": -1.09, "spread": "0.29 eV (24%)"}, "vibrations": "calculated", "desorption": {"log10_prefactor_per_second_at_250_C": 17.5, "log10_rate_constant_per_second": {"r²SCAN+rVV10": [4.3, 6.8, 8.5], "rev-vdW-DF2": [7.7, 9.6, 10.9], "optB88-vdW": [5.4, 7.8, 9.3], "spread": [3.4, 2.8, 2.4]}}}, "fastest_reaction_by_r²SCAN+rVV10_at_250_C": {"equation": "Ru(EtCp)₂ → Ru(EtCp)* + EtCp*", "doubts": ["Some of these results are doubtful; see the notes after them."], "sort": "scission of its Ru–EtCp bond", "lengths_at_its_top_Å": {"Ru–C, parting": 2.4}, "bader_charge_of_the_gas's_atoms_at_its_end_e": -1.03, "barrier_eV": {"rev-vdW-DF2": 0.94, "optB88-vdW": 0.84}, "vibrations": "calculated", "log10_prefactor_per_second_at_250_C": 12.4, "notes_on_the_results": {"doubts": ["One of its bonds parts where no saddle was located, so its saddle is that of another stage.", "Its reaction energy is that of a lower form of the product, to which no way was calculated."]}}, "log10_rate_of_the_fastest_reaction_per_site_per_second": {"rev-vdW-DF2": [-2.0, -1.7], "optB88-vdW": [0.9, 0.6]}, "other_reactions": [{"equation": "Ru(EtCp)₂ → C₁₄H₁₇Ru* + H*, by C–H scission, on the face's metal atoms", "doubts": ["Some of these results are doubtful; see the notes after them."], "notes_on_the_results": {"doubts": ["Its reaction energy is that of a lower form of the product, to which no way was calculated."]}}, {"equation": "Ru(EtCp)₂ → C₁₄H₁₇Ru* + H*, by C–H scission, with the H going to the face's N", "notes_on_the_results": {"doubts": ["At 250 °C its product mostly falls back."]}}], "notes_on_the_results": {"doubts": ["The single point of the bound molecule has a force of 0.10 eV/Å, where the run that made its structure had 0.02. That run had no spin, and the single point has moments."]}}, "SiOCH": {"cell": "1.45 nm², 109 atoms before the gas, 1×1 k-points and 540 eV", "whole_molecule": {"held_by": "no bond or hydrogen bond, going by distances", "shortest_distances_Å": {"its C to the face's H": 2.1}, "bader_charge_of_the_bound_molecule_e": 0.03, "binding_energy_eV": {"r²SCAN+rVV10": -0.84, "rev-vdW-DF2": -0.77, "optB88-vdW": -1.1, "HSE06-D3(BJ)": -0.97, "ωB97M-V": -0.9, "spread": "0.33 eV (39%)"}, "vibrations": "calculated", "desorption": {"log10_prefactor_per_second_at_250_C": 17.3, "log10_rate_constant_per_second": {"r²SCAN+rVV10": [8.6, 10.3, 11.4], "rev-vdW-DF2": [9.3, 10.9, 11.9], "optB88-vdW": [5.5, 7.8, 9.3], "HSE06-D3(BJ)": [7.0, 9.0, 10.3], "ωB97M-V": [7.8, 9.6, 10.8], "spread": [3.8, 3.1, 2.6]}}}, "fastest_reaction_by_r²SCAN+rVV10_at_250_C": {"equation": "O–H* + Ru(EtCp)₂ → O–Ru(EtCp)* + EtCpH", "doubts": ["Some of these results are doubtful; see the notes after them."], "sort": "exchange of its EtCp with the face's O–H", "lengths_at_its_top_Å": {"O–H, parting": 1.24, "H–C, forming": 1.35, "Ru–O, forming": 2.17}, "barrier_eV": {"r²SCAN+rVV10": 2.02, "rev-vdW-DF2": 1.98, "optB88-vdW": 1.91, "HSE06-D3(BJ)": 2.21, "ωB97M-V": 2.35, "spread": "0.44 eV (22%)"}, "reaction_energy_with_the_by_product_in_the_gas_eV": {"r²SCAN+rVV10": 1.98, "rev-vdW-DF2": 1.89, "optB88-vdW": 1.57, "HSE06-D3(BJ)": 1.96, "ωB97M-V": 2.02, "spread": "0.45 eV (23%)"}, "desorption_barrier_of_the_by_product_eV": {"r²SCAN+rVV10": 1.73, "rev-vdW-DF2": 1.62, "optB88-vdW": 1.71, "HSE06-D3(BJ)": 1.57, "ωB97M-V": 1.57, "spread": "0.16 eV (9%)"}, "vibrations": "calculated", "log10_prefactor_per_second_at_250_C": 12.2, "notes_on_the_results": {"doubts": ["A stretch of its way has no located saddle, and a higher one may lie there."]}}, "log10_rate_of_the_fastest_reaction_per_site_per_second": {"r²SCAN+rVV10": [-18.6, -14.5, -11.5], "rev-vdW-DF2": [-17.8, -13.6, -10.9], "optB88-vdW": [-13.9, -10.6, -8.3], "HSE06-D3(BJ)": [-18.7, -14.3, -11.4], "ωB97M-V": [-19.5, -15.1]}}}, "inhibitor_on_the_clean_surfaces": {"SiOCH": {"cell": "1.45 nm², 109 atoms before the gas, 1×1 k-points and 540 eV", "doubts": ["Some of these results are doubtful; see the notes after them."], "whole_molecule": {"held_by": "1 hydrogen bond between its O and the face's H and 1 hydrogen bond between its H and the face's O", "shortest_distances_Å": {"its O to the face's H": 1.76, "its H to the face's O": 1.98}, "bader_charge_of_the_bound_molecule_e": 0.01, "binding_energy_eV": {"r²SCAN+rVV10": -0.85, "rev-vdW-DF2": -0.79, "optB88-vdW": -0.95, "HSE06-D3(BJ)": -0.86, "ωB97M-V": -0.85, "spread": "0.16 eV (19%)"}, "vibrations": "calculated", "desorption": {"log10_prefactor_per_second_at_250_C": 17.1, "log10_rate_constant_per_second": {"r²SCAN+rVV10": [8.2, 9.9, 11.1], "rev-vdW-DF2": [8.9, 10.5, 11.5], "optB88-vdW": [7.0, 8.9, 10.2], "HSE06-D3(BJ)": [8.1, 9.9, 11.0], "ωB97M-V": [8.2, 9.9, 11.1], "spread": [1.9, 1.6, 1.3]}}}, "fastest_reaction_by_r²SCAN+rVV10_at_250_C": {"equation": "OH* + AcOH → OAc* + H₂O", "sort": "condensation of its O–H with the face's O–H group", "lengths_at_its_top_Å": {"O–H, parting": 1.18, "H–O, forming": 1.21, "Si–O, forming": 1.83}, "barrier_eV": {"r²SCAN+rVV10": 0.83, "rev-vdW-DF2": 0.84, "optB88-vdW": 0.92, "HSE06-D3(BJ)": 0.91, "ωB97M-V": 0.94, "spread": "0.11 eV (13%)"}, "reaction_energy_with_the_by_product_in_the_gas_eV": {"r²SCAN+rVV10": 0.08, "rev-vdW-DF2": 0.09, "optB88-vdW": 0.02, "HSE06-D3(BJ)": 0.06, "ωB97M-V": 0.04, "spread": "0.07 eV"}, "desorption_barrier_of_the_by_product_eV": {"r²SCAN+rVV10": 0.4, "rev-vdW-DF2": 0.36, "optB88-vdW": 0.4, "HSE06-D3(BJ)": 0.39, "ωB97M-V": 0.37, "spread": "0.04 eV (10%)"}, "vibrations": "calculated", "log10_prefactor_per_second_at_250_C": 11.6}, "log10_rate_of_the_fastest_reaction_per_site_per_second": {"r²SCAN+rVV10": [0.1, 0.1, 0.0], "rev-vdW-DF2": [-0.7, -0.6, -0.5], "optB88-vdW": [0.3, 0.2, 0.2], "HSE06-D3(BJ)": [-0.7, -0.6, -0.5], "ωB97M-V": [-1.2, -1.0, -0.9], "spread": [1.5, 1.2, 1.1]}, "other_reactions": [{"equation": "AcOH → OAc* + H*, by O–H scission, opening one of the face's Si–O bonds", "notes_on_the_results": {"doubts": ["At 250 °C its product mostly falls back."]}}], "notes_on_the_results": {"doubts": ["The search for poses also met a reacted state (AcOH → C₂H₄O₂(CH₃)*, with what it took from the face in brackets) at about -1.0 eV in r²SCAN+rVV10, below the bound molecule and every product on the surface that is given. No path to it is given, so the molecule may be held more firmly than these values and rates suggest."]}}}, "inhibitor_layers": {"TaN(100)": {"form": "a layer of C₂H₃O₂ from AcOH, held by O–Ta bonds (AcOH → C₂H₃O₂* + ½ H₂)", "doubts": ["Some of these results are doubtful; see the notes after them."], "molecules_in_the_cell": 8, "molecules_per_nm2": 5.2, "height_Å": 4.0, "bonds_to_the_face": {"O–Ta": {"for_each_molecule": 2.0, "mean_Å": 2.13}}, "share_of_the_face_hidden_from_above": 0.83, "widest_opening_from_above_Å": 1.3, "widest_opening_with_one_missing_Å": 4.2, "energy_of_adding_the_first_eV": {"r²SCAN+rVV10": -3.33, "rev-vdW-DF2": -3.0, "optB88-vdW": -3.13, "spread": "0.33 eV (10%)"}, "loss_by_heat": {"equation": "C₂H₃O₂* → C₂H₃O* + O*", "doubts": ["An acid's layer on a metal may also decompose by C–H scission, which wasn't searched, and so may go far sooner than this.", "Some of these results are doubtful; see the notes after them."], "top_eV": {"r²SCAN+rVV10": 2.24, "rev-vdW-DF2": 2.14, "optB88-vdW": 2.02, "spread": "0.22 eV (10%)"}, "reaction_energy_eV": {"r²SCAN+rVV10": 1.81, "rev-vdW-DF2": 1.76, "optB88-vdW": 1.58, "spread": "0.23 eV (13%)"}, "vibrations": "calculated and estimated", "log10_rate_of_crossing_its_top_per_molecule_per_second": {"r²SCAN+rVV10": [-12.4, -7.4, -4.1], "rev-vdW-DF2": [-11.3, -6.5, -3.3], "optB88-vdW": [-9.8, -5.3, -2.3], "spread": [2.6, 2.1]}, "notes_on_the_results": {"doubts": ["By r²SCAN+rVV10 at 250 °C its product mostly falls back, so its rate of crossing is an upper limit on its decomposing by this path.", "In C₂H₃O₂* → C₂H₃O* + O* nothing was followed to the gas. Its products lie where the path ended, which may be far above their lowest places. So the molecule may decompose nearly as fast as it crosses that top."]}}, "loss_by_H₂": {"equation": "C₂H₃O₂* + H₂ → AcOH + H*", "top_eV": {"r²SCAN+rVV10": 1.16, "rev-vdW-DF2": 1.15, "optB88-vdW": 1.13, "spread": "0.03 eV (3%)"}, "note": "In r²SCAN+rVV10 its top is crossed far faster than this, and the rate is set by the escape of what leaves.", "reaction_energy_with_the_by_product_adsorbed_eV": {"r²SCAN+rVV10": 0.94, "rev-vdW-DF2": 0.93, "optB88-vdW": 0.96, "spread": "0.03 eV (3%)"}, "reaction_energy_with_the_by_product_in_the_gas_eV": {"r²SCAN+rVV10": 2.8, "rev-vdW-DF2": 2.64, "optB88-vdW": 2.81, "spread": "0.17 eV (6%)"}, "vibrations": "calculated", "log10_rate_per_molecule_per_second": {"r²SCAN+rVV10": [-25.0, -18.5, -14.1], "rev-vdW-DF2": [-23.1, -16.9, -12.8], "optB88-vdW": [-25.2, -18.6, -14.2], "spread": [2.1, 1.7]}}, "notes_on_the_results": {"doubts": ["The program warned of the clean slab (uncompensated moments).", "The program warned of the cell with 2 molecules (changed order).", "The program warned of the cell with 8 molecules (density in vacuum).", "The program warned of the cell with 9 molecules (density in vacuum).", "The metal is weakly magnetic at some coverages and not at others, which may be the functional's or the k-mesh's doing."]}}, "SiOCH": {"form": "a layer of C₂H₃O₂ from AcOH, held by O–Si bonds, in place of some of the face's OH (AcOH + OH* → C₂H₃O₂* + H₂O)", "doubts": ["Some of these results are doubtful; see the notes after them."], "molecules_in_the_cell": 1, "molecules_per_nm2": 0.7, "height_Å": 2.2, "bonds_to_the_face": {"O–Si": {"for_each_molecule": 1.0, "mean_Å": 1.66}}, "share_of_the_face_hidden_from_above": 0.12, "widest_opening_from_above_Å": 12.2, "face's_protons_left_in_the_cell": {"O–H": 1}, "energy_of_adding_the_first_eV": {"r²SCAN+rVV10": 0.01, "rev-vdW-DF2": 0.06, "optB88-vdW": -0.03, "HSE06-D3(BJ)": 0.01, "ωB97M-V": -0.04, "spread": "0.10 eV"}, "loss_by_H₂": {"equation": "C₂H₃O₂* + H₂ → AcOH + H*", "top_eV": {"r²SCAN+rVV10": 1.41, "rev-vdW-DF2": 1.36, "optB88-vdW": 1.42, "HSE06-D3(BJ)": 1.37, "ωB97M-V": 1.59, "spread": "0.23 eV (16%)"}, "reaction_energy_with_the_by_product_in_the_gas_eV": {"r²SCAN+rVV10": 1.08, "rev-vdW-DF2": 0.92, "optB88-vdW": 1.07, "HSE06-D3(BJ)": 0.93, "ωB97M-V": 1.06, "spread": "0.16 eV (15%)"}, "vibrations": "calculated", "log10_rate_per_molecule_per_second": {"r²SCAN+rVV10": [-14.5, -11.2, -8.9], "rev-vdW-DF2": [-13.9, -10.6, -8.4], "optB88-vdW": [-14.7, -11.3, -8.9], "HSE06-D3(BJ)": [-14.0, -10.7, -8.5], "ωB97M-V": [-12.9, -10.3]}}, "notes_on_the_results": {"doubts": ["Molecules in another form might fill that."]}}}, "precursor_on_a_full_layer": {"TaN(100)": {"cell": "1.54 nm², with 152 atoms in the slab and its layer, 3×3 k-points and a cutoff of 540 eV", "not_searched": ["The clean face's reaction Ru(EtCp)₂ → C₁₄H₁₇Ru* + H*, by C–H scission, with the H going to the face's N wasn't searched here."], "whole_molecule": {"held_by": "no bond or hydrogen bond, going by distances", "shortest_distances_Å": {"its Ru to an inhibitor's H": 3.07}, "height_of_its_Ru_above_the_undisturbed_layer's_highest_heavy_atom_Å": 3.0, "bader_charge_of_the_bound_molecule_e": 0.03, "binding_energy_eV": {"r²SCAN+rVV10": -0.55, "rev-vdW-DF2": -0.43, "optB88-vdW": -0.65, "spread": "0.22 eV (40%)"}, "vibrations": "estimated", "desorption": {"log10_rate_constant_per_second": {"r²SCAN+rVV10": ["at once", "at once", "at once"], "rev-vdW-DF2": ["at once", "at once", "at once"], "optB88-vdW": [11.8, "at once", "at once"]}}}, "fastest_reaction_by_r²SCAN+rVV10_at_250_C": {"equation": "Ru(EtCp)₂ → C₁₄H₁₇Ru* + H*, by C–H scission, on the face's metal atoms", "doubts": ["Its way in between the inhibitors wasn't followed all the way from the gas, and may have a higher point.", "Some of these results are doubtful; see the notes after them."], "sort": "scission of one of its C–H bonds on the face's metal atoms", "lengths_at_its_top_Å": {"C–H, parting": 1.34}, "barrier_eV": {"r²SCAN+rVV10": 3.54, "rev-vdW-DF2": 3.68, "optB88-vdW": 3.44, "spread": "0.24 eV (7%)"}, "reaction_energy_eV": {"r²SCAN+rVV10": 2.33, "rev-vdW-DF2": 2.62, "optB88-vdW": 2.08, "spread": "0.54 eV (23%)"}, "vibrations": "estimated", "log10_prefactor_per_second_at_250_C": 12.2, "notes_on_the_results": {"doubts": ["By r²SCAN+rVV10 at 250 °C its H could return within a second, so its rate holds only if that H is carried off.", "Other bonds changed too, or an inhibitor was pushed up, and the energies include that."]}}, "log10_rate_of_the_fastest_reaction_per_site_per_second": {"r²SCAN+rVV10": [-36.8, -30.2, -25.7], "rev-vdW-DF2": [-40.0, -32.7, -27.8], "optB88-vdW": [-34.5, -28.3, -24.1], "spread": [5.5, 4.4, 3.7]}}, "SiOCH": {"cell": "1.45 nm², with 114 atoms in the slab and its layer, 1×1 k-points and a cutoff of 540 eV", "whole_molecule": {"held_by": "no bond or hydrogen bond, going by distances", "shortest_distances_Å": {"its H to the face's O": 2.48}, "height_of_its_Ru_above_the_undisturbed_layer's_highest_heavy_atom_Å": 1.3, "bader_charge_of_the_bound_molecule_e": 0.02, "binding_energy_eV": {"r²SCAN+rVV10": -0.69, "rev-vdW-DF2": -0.62, "optB88-vdW": -0.95, "HSE06-D3(BJ)": -0.8, "ωB97M-V": -0.79, "spread": "0.33 eV (48%)"}, "vibrations": "estimated", "desorption": {"log10_prefactor_per_second_at_250_C": 18.2, "log10_rate_constant_per_second": {"r²SCAN+rVV10": [11.4, 12.7, "at once"], "rev-vdW-DF2": [12.2, "at once", "at once"], "optB88-vdW": [8.3, 10.2, 11.5], "HSE06-D3(BJ)": [10.0, 11.6, 12.7], "ωB97M-V": [10.2, 11.7, 12.8], "spread": [3.9, null, null]}}}, "fastest_reaction_by_r²SCAN+rVV10_at_250_C": {"equation": "O–H* + Ru(EtCp)₂ → O–Ru(EtCp)* + EtCpH", "sort": "exchange of its EtCp with the face's O–H", "lengths_at_its_top_Å": {"O–H, parting": 1.24, "H–C, forming": 1.36, "Ru–O, forming": 2.15}, "barrier_eV": {"r²SCAN+rVV10": 2.41, "rev-vdW-DF2": 2.36, "optB88-vdW": 2.24, "HSE06-D3(BJ)": 2.63, "ωB97M-V": 2.75, "spread": "0.51 eV (21%)"}, "reaction_energy_with_the_by_product_in_the_gas_eV": {"r²SCAN+rVV10": 2.5, "rev-vdW-DF2": 2.48, "optB88-vdW": 2.11, "HSE06-D3(BJ)": 2.48, "ωB97M-V": 2.49, "spread": "0.39 eV (16%)"}, "desorption_barrier_of_the_by_product_eV": {"r²SCAN+rVV10": 1.55, "rev-vdW-DF2": 1.48, "optB88-vdW": 1.63, "HSE06-D3(BJ)": 1.36, "ωB97M-V": 1.36, "spread": "0.27 eV (17%)"}, "vibrations": "estimated", "log10_prefactor_per_second_at_250_C": 13.0}, "log10_rate_of_the_fastest_reaction_per_site_per_second": {"r²SCAN+rVV10": [-25.5, -19.9, -16.1], "rev-vdW-DF2": [-25.3, -19.7, -16.0], "optB88-vdW": [-20.8, -16.1, -13.0], "HSE06-D3(BJ)": [-25.3, -19.7, -16.2], "ωB97M-V": [-25.5, -20.2, -16.9], "spread": [4.7, 4.1, 3.9]}}}, "precursor_on_a_layer_with_one_molecule_missing": {"TaN(100)": {"cell": "1.54 nm², with 145 atoms in the slab and its layer, 3×3 k-points and a cutoff of 540 eV", "not_searched": ["The clean face's reaction Ru(EtCp)₂ → C₁₄H₁₇Ru* + H*, by C–H scission, with the H going to the face's N wasn't searched here.", "The products of scission of its Ru–EtCp bond didn't keep their bonds as DFT relaxed them.", "The products of an attack at the O that anchors the inhibitor, with a ligand going to the face's Ta didn't keep their bonds as DFT relaxed them."], "whole_molecule": {"held_by": "no bond or hydrogen bond, going by distances", "shortest_distances_Å": {"its H to an inhibitor's O": 2.41}, "height_of_its_Ru_above_the_undisturbed_layer's_highest_heavy_atom_Å": 1.0, "bader_charge_of_the_bound_molecule_e": 0.0, "binding_energy_eV": {"r²SCAN+rVV10": -1.01, "rev-vdW-DF2": -0.85, "optB88-vdW": -1.18, "spread": "0.33 eV (33%)"}, "vibrations": "estimated", "desorption": {"log10_prefactor_per_second_at_250_C": 18.2, "log10_rate_constant_per_second": {"r²SCAN+rVV10": [7.5, 9.6, 11.0], "rev-vdW-DF2": [9.5, 11.2, 12.3], "optB88-vdW": [5.5, 8.0, 9.6], "spread": [4.0, 3.2, 2.7]}}}, "fastest_reaction_by_r²SCAN+rVV10_at_250_C": {"equation": "Ru(EtCp)₂ → C₁₄H₁₇Ru* + H*, by C–H scission, on the face's metal atoms", "doubts": ["Some of these results are doubtful; see the notes after them."], "sort": "scission of one of its C–H bonds on the face's metal atoms", "lengths_at_its_top_Å": {"C–H, parting": 1.59}, "barrier_eV": {"r²SCAN+rVV10": 1.26, "rev-vdW-DF2": 1.49, "optB88-vdW": 1.41, "spread": "0.23 eV (18%)"}, "top_eV": {"r²SCAN+rVV10": 0.25, "rev-vdW-DF2": 0.64, "optB88-vdW": 0.23, "spread": "0.41 eV (164%)"}, "reaction_energy_eV": {"r²SCAN+rVV10": -0.1, "rev-vdW-DF2": 0.32, "optB88-vdW": -0.17, "spread": "0.49 eV (490%)"}, "vibrations": "estimated", "log10_prefactor_per_second_at_250_C": 11.7, "notes_on_the_results": {"doubts": ["By r²SCAN+rVV10 at 250 °C its H could return within a second, so its rate holds only if that H is carried off."]}}, "log10_rate_of_the_fastest_reaction_per_site_per_second": {"r²SCAN+rVV10": [-4.8, -4.4, -4.1], "rev-vdW-DF2": [-9.5, -8.2, -7.3], "optB88-vdW": [-4.7, -4.3, -4.0], "spread": [4.8, 3.9, 3.3]}}, "SiOCH": "The cell holds one molecule, so this is the clean surface."}, "comparison": {"about": "These are calculated steps on ideal slabs, and no forecast of whether or where a film grows, even where the methods agree. A rule that we built on such steps called 22 of 50 published cases of selective deposition rightly (44%), where always saying “no selectivity” gets 25. What follows comes from the same states as the rates above. The precursor's uptake is how often an empty site gains it for at least a second. Where the bound molecule stays that long, every collision is assumed to count, less any that a calculated saddle before that state turns back. Otherwise it's the collisions times the chance of its likeliest reaction that leaves its central atom there. It has a range where a product can fall back or carry that atom off, or where the whole molecule, if it ignored its neighbours, would fill most sites but leaves within a second, as the further step that uses that state up takes a second or no time. Where r²SCAN+rVV10 has a by-product leave within that second, its calculated exit is the further step, and gives no range. By our own criterion the inhibitor stays where a lone molecule takes the layer's form within 100 s at 100 Pa, and then can't return to the gas within a second. A form that loses an H to a metal, or an acidic one to a bare metallic nitride's N or a metal's adsorbed O (whose hop to the metal is assumed), stays instead unless it's over 0.2 eV uphill in free energy, with that H adsorbed or gone as H₂ at 0.1 Pa, and always where we lack the H's energy. The layer is then taken to be complete, unless heat removes one of its molecules, or takes one over the top of a scission on a metal (other than a β hydrogen's), within a second, which may only thin it, and the precursor then has no rate. Nor has it where a form that wouldn't last crosses such a top, or loses one of two fragments other than H, sooner than it returns to the gas. Otherwise, where no form stays the surface is taken to be clean, though a few molecules may still break there, and where only another form does, whose layer wasn't calculated, the precursor has no rate. A layer is full by our own cut-off on what a further molecule gains, and a missing molecule's site is as it was before the inhibitor came. Further bonds, cross-links and reactions of a molecule's leftover ligands are left out, and only a few sorts of loss were searched. A form that has given off a by-product is assumed not to return, though on a hydroxylated oxide it might, by taking a neighbouring OH's proton.", "the_inhibitor's_fate": {"TaN(100)": {"note": "These leave out a possible way of decomposing, which wasn't searched.", "r²SCAN+rVV10": ["stays", "stays", "stays"], "rev-vdW-DF2": ["stays", "stays", "stays"], "optB88-vdW": ["stays", "stays", "stays"]}, "SiOCH": {"note": "These leave out its decomposition, which has no calculated rate.", "r²SCAN+rVV10": ["stays", "stays", "stays"], "rev-vdW-DF2": ["stays", "stays", "stays"], "optB88-vdW": ["stays", "stays", "stays"], "HSE06-D3(BJ)": ["stays", "stays", "stays"], "ωB97M-V": ["stays", "stays", "stays"]}}, "log10_of_the_precursor's_uptake_on_TaN(100)_over_that_on_SiOCH": {"without the inhibitor": {"r²SCAN+rVV10": ["16.7 to 20.6"], "rev-vdW-DF2": ["12.9 to 15.9", 11.8, 9.2], "optB88-vdW": ["11.7 to 15.4", 11.5, 8.9]}}, "at_250_C": {"the inhibitor": "By r²SCAN+rVV10, on TaN(100) the inhibitor stays, and on SiOCH it stays. On TaN(100) the layer may decompose far sooner than calculated, by a scission that wasn't searched. On SiOCH the layer that we call full hides only 12% of the face, not counting any groups of the face's own. On SiOCH no rate is given for the layer's loss by heat.", "without the inhibitor": "By r²SCAN+rVV10, on TaN(100) the precursor is taken up by reacting (Ru(EtCp)₂ → Ru(EtCp)* + EtCp*), at about 10^1 s⁻¹. On TaN(100) part of that reaction's way has no calculated top, so the rate may be too high. On SiOCH the precursor is taken up by reacting (O–H* + Ru(EtCp)₂ → O–Ru(EtCp)* + EtCpH), at under 10^-10 s⁻¹. On SiOCH part of that reaction's way has no calculated top, so the rate may be too high. Its calculated uptake is at least tenfold faster on TaN(100) by all 3 methods."}}, "run_times": {"about": "Measured hours of all the calculations that this pair draws on, most of which other records share. A card is a GPU.", "programs": ["dft", "dft", "PET-MAD-S 1.6.0", "dft-python", "simple-dftd3 1.7"], "r²SCAN+rVV10": {"core_hours": 6331.09, "card_hours": 0.04}, "rev-vdW-DF2": {"core_hours": 443.85}, "optB88-vdW": {"core_hours": 428.36}, "HSE06-D3(BJ)": {"core_hours": 1.26, "card_hours": 0.15}, "ωB97M-V": {"core_hours": 6.27, "card_hours": 0.33}, "searches, and other runs": {"core_hours": 1402.56, "card_hours": 0.27}}}